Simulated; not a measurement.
{"material": "R-3c Al₂O₃(0001) on monolayer InSe", "what": "A dielectric film's permittivity, and the inverse capacitance of its ideal interface, calculated in r²SCAN+rVV10", "check_against_measurements": "The interface capacitance from this method failed its check against measurements, so it is only an ideal, abrupt interface's and shouldn't be taken for a real device's. On six measured capacitors it did worse than guessing, being about 60 m²/F too low for two of amorphous Al₂O₃, for which sapphire stood in, and from 7 too low to 9 too high for the others. The permittivities were far better than guessing, but also missed the bars that were set beforehand: the static one through a few crystals with soft modes, and the electronic one narrowly.", "cell": {"method": "Both lattices are from r²SCAN+rVV10 in VASP, and the channel is strained to fit the film. This is the pair's smallest fit, whose faces needn't be those that would grow. The learned potential PET-MAD, with D3's dispersion, relaxed 32 placings and chose the endings and how the two lie, on a thicker channel that was then cut to one layer. r²SCAN+rVV10 in our DFT code then relaxed the stack to 0.01 eV/Å, within any symmetry that it nearly had, and with the channel's furthest plane of atoms held where that potential left it. The DFT runs have no spin. It wasn't searched for unstable modes, and nothing tests whether the two would react.", "film": {"bulk_lattice_lengths_A": [4.749, 4.749, 12.952], "atoms": 150, "thickness_between_outer_atoms_A": 20.0, "plane_at_the_interface_before_relaxing": "3 Al"}, "channel": {"bulk_lattice_lengths_A": [4.026, 4.026, 16.891], "atoms": 16, "thickness_between_outer_atoms_A": 5.3, "plane_at_the_interface_before_relaxing": "4 Se", "strain_in_the_plane": "+2.2% and +2.2%"}, "shortest_distance_across": "2.70 Å, from the channel's Se to the film's Al"}, "warnings": ["The film meets the channel with a bare cut of its crystal, whose atoms lack neighbours. A real, passivated face may lie further off, and each Å of vacuum adds 11.3 m²/F."], "definitions": "The permittivity is along the film's normal. For a film of thickness t, 1/C per area is t/(ε ε₀) plus this one interface's inverse capacitance, and a capacitor's other interface adds its own. t counts from where the film would begin if all its atoms had the density of its middle, and each Å by which that plane is moved into the film adds 11.29/ε m²/F. A negative value only means that the film acts thinner than t. The added oxide thickness is the same quantity in Å of SiO₂. The channel's quantum capacitance is left out, and is a further term in series, which can be far larger. Here t counts from 1.76 Å above the channel's highest atom. Our DFT code's own output counts t from the input's dielectric_boundary, midway between the two sides, so it prints another value.", "with_relaxed_ions": {"method": "r²SCAN+rVV10, on 4×4 k-points with 0.026 eV of Fermi–Dirac smearing. A charged sheet over the film draws in 3×10¹² electrons per cm², and the values come from a straight line through the potential's change in the film. The ions relax in its field, at 0 K, with the film free along its normal and in shear but clamped in its plane. Constant forces cancel those that the first relaxation left.", "program": "Our DFT code (PAW, 500 eV)", "known_error": "The permittivity was a median of 4% from measurements at room temperature, on 39 crystals, but four of the five measured above 30 came out 18 to 110% too high. The inverse capacitance failed its check, and in trials on about 40 stacks a thicker film, a tighter relaxation or an electrode's finer k-mesh moved it by up to 0.8 m²/F, but for one that then fell into another structure.", "warnings": ["Some of these results are doubtful; see the notes after them."], "errors_from_the_lines_bend_and_any_leak_alone": {"permittivity": 0.3, "inverse_capacitance_m2_per_F": 0.3}, "static_permittivity": 11.3, "inverse_interface_capacitance_m2_per_F": -0.2, "added_oxide_thickness_A": -0.1, "notes_on_the_results": {"warnings": ["The gate stack's results may be inaccurate because the permittivity varies by 2.5% near the middle of the film. Use a thicker film of one material."]}}, "with_frozen_ions": {"method": "r²SCAN+rVV10, on 4×4 k-points with 0.026 eV of Fermi–Dirac smearing. A charged sheet over the film draws in 3×10¹² electrons per cm², and the values come from a straight line through the potential's change in the film. The ions are frozen.", "program": "Our DFT code (PAW, 500 eV)", "known_error": "The permittivity was 5% too high on average, against 36 measured crystals. This inverse capacitance wasn't compared with measurements. A k-mesh twice as fine moved it by up to 0.3 m²/F on ten electrodes. VASP repeated it within 0.5 on five of the six stacks that had a value in both codes.", "errors_from_the_lines_bend_and_any_leak_alone": {"permittivity": 0.005, "inverse_capacitance_m2_per_F": 0.06}, "electronic_permittivity": 3.09, "inverse_interface_capacitance_m2_per_F": 4.5, "added_oxide_thickness_A": 1.6}, "bulk_crystal": {"method": "The dielectric response of the film's bulk crystal in r²SCAN+rVV10, along the film's normal, at 0 K and in a fixed cell", "program": "our DFT code", "known_error": "Against measurements, the electronic value was 5% too high on average (41 crystals). The static one was a median of 5% off (43), but up to 60% too high where a mode is soft, and over three times too high in rutile.", "pressure_at_this_lattice_GPa": 0.8, "static_permittivity": 11.2, "electronic_permittivity": 3.08}, "structure": {"about": "As relaxed above. The first 150 atoms are the film's.", "cell_in_the_plane_A": [[0.0, 8.226], [-7.124, -4.113]], "symbols": "Al O O O Al Al O O O Al Al O O O Al Al O O O Al Al O O O Al Al O O O Al Al O O O Al Al O O O Al Al O O O Al Al O O O Al Al O O O Al Al O O O Al Al O O O Al Al O O O Al Al O O O Al Al O O O Al Al O O O Al Al O O O Al Al O O O Al Al O O O Al Al O O O Al Al O O O Al Al O O O Al Al O O O Al Al O O O Al Al O O O Al Al O O O Al Al O O O Al Al O O O Al Al O O O Al Se In In Se Se In In Se Se In In Se Se In In Se", "positions_A": "-6.92 -4.05 33.73; -1.37 2.70 33.58; -3.67 1.50 33.58; -1.48 0.10 33.58; -4.55 2.81 32.70; -2.17 1.43 32.44; -5.29 1.52 31.43; -3.07 2.81 31.43; -5.29 4.08 31.43; -2.17 4.18 30.55; -4.55 2.81 30.11; -3.83 1.33 29.25; -3.63 4.17 29.25; -1.44 2.92 29.25; -2.17 1.43 28.42; -6.92 4.18 27.92; -2.90 0.17 27.09; -0.72 1.43 27.09; -2.90 2.69 27.09; -4.55 2.81 26.25; -2.17 1.43 25.77; -3.82 4.07 24.93; -6.00 2.80 24.93; -3.82 1.54 24.93; -2.17 4.18 24.09; -4.55 2.81 23.61; -2.90 2.92 22.77; -5.47 4.18 22.77; -0.53 1.32 22.77; -2.17 1.44 21.93; -4.55 0.06 21.44; -1.45 2.69 20.61; -3.63 1.43 20.61; -1.45 0.17 20.60; -4.55 2.81 19.81; -2.17 1.43 19.27; -5.26 1.54 18.46; -3.09 2.82 18.45; -5.29 4.06 18.46; -2.15 4.17 17.58; -4.54 2.81 17.23; -3.82 1.41 16.20; -3.70 4.13 16.20; -1.44 2.90 16.27; -2.15 1.43 15.23; -4.56 0.04 14.95; -2.96 0.14 14.11; -0.66 1.36 14.11; -2.86 2.77 14.12; -4.53 2.80 14.55; -2.17 4.18 33.73; -3.74 -1.41 33.58; -6.05 -2.61 33.58; -3.85 4.22 33.58; 0.20 2.81 32.70; -4.55 5.55 32.44; -0.54 1.52 31.43; -5.45 -1.31 31.43; -0.54 4.08 31.43; -4.55 0.06 30.55; 0.20 2.81 30.11; -6.20 -2.79 29.25; -6.01 0.06 29.25; -3.82 -1.20 29.25; -4.55 5.55 28.42; -2.17 4.18 27.92; -5.28 4.29 27.09; -3.09 5.55 27.09; -5.28 -1.42 27.09; 0.20 2.81 26.25; -4.55 5.55 25.77; -6.20 -0.05 24.93; -1.25 2.81 24.93; -6.20 -2.57 24.93; -4.55 0.06 24.09; -6.92 -1.31 23.61; -5.28 -1.20 22.77; -0.72 4.18 22.77; -2.90 5.44 22.77; -4.55 5.55 21.93; -6.93 4.18 21.44; -3.82 -1.42 20.60; -6.00 -2.68 20.61; -3.82 4.29 20.61; 0.20 2.80 19.77; -4.55 5.55 19.28; -0.53 1.55 18.45; -5.47 -1.31 18.45; -0.53 4.06 18.45; -4.57 0.05 17.58; 0.20 2.80 17.12; -6.18 -2.77 16.28; -6.02 0.06 16.28; -3.83 -1.20 16.25; -4.57 -2.65 15.21; 0.20 0.08 15.00; -5.34 4.27 14.16; -3.03 5.52 14.11; -5.30 -1.34 14.06; 0.15 2.81 13.73; -4.55 0.06 33.73; -6.12 2.70 33.58; -1.30 5.61 33.58; -6.23 0.10 33.58; -2.17 6.92 32.70; -6.92 1.43 32.44; -2.91 5.64 31.43; -0.70 6.92 31.43; -2.92 -0.03 31.43; -6.92 4.18 30.55; -2.17 -1.31 30.11; -1.45 5.44 29.25; -1.26 0.06 29.25; -6.19 2.92 29.25; 0.20 5.55 28.42; -4.55 0.06 27.92; -0.53 4.29 27.09; -5.47 1.43 27.09; -0.53 6.81 27.09; -2.17 6.92 26.25; -6.92 1.43 25.77; -1.45 -0.05 24.93; -3.63 -1.31 24.93; -1.45 5.66 24.93; 0.20 8.29 24.09; -2.17 6.92 23.61; -0.53 7.03 22.77; -3.09 0.06 22.77; -5.28 1.32 22.77; 0.20 5.55 21.93; -2.17 4.18 21.45; -6.20 2.69 20.61; -1.26 5.55 20.60; -6.20 0.18 20.61; -2.17 6.92 19.75; -6.92 1.43 19.27; -2.91 5.65 18.42; -0.71 6.92 18.43; -2.92 -0.04 18.42; 0.20 8.31 17.59; -2.18 -1.31 17.10; -1.45 5.43 16.28; -1.26 0.08 16.28; -6.12 2.88 16.25; 0.20 5.52 15.26; -2.16 4.19 14.96; -0.60 4.28 14.11; -5.42 1.39 14.16; -0.50 6.87 14.19; -2.13 6.92 13.72; -1.19 2.81 6.00; -3.55 2.81 7.24; -3.58 2.82 10.06; -1.08 2.81 11.21; -1.19 6.92 6.00; -3.57 -1.30 7.19; -3.70 -1.30 9.94; -1.33 6.93 11.14; -4.75 0.75 6.00; -0.01 4.88 7.22; -7.08 0.78 10.02; -4.75 0.76 11.25; -4.75 4.87 6.00; -0.01 0.75 7.22; -7.07 -3.38 10.01; -4.75 4.87 11.27"}, "run_times": ["structure search with the learned potential PET-MAD and D3 (182 atoms): 490 s on 16 vCPUs (AMD EPYC).", "r²SCAN+rVV10 relaxation of the stack in our DFT code (166 atoms): 945 s on 32 vCPUs (AMD EPYC).", "r²SCAN+rVV10 gating of the stack with frozen ions in our DFT code (166 atoms): 788 s on 16 vCPUs (AMD EPYC).", "r²SCAN+rVV10 gating of the stack with relaxed ions in our DFT code (166 atoms): 1,773 s on 32 vCPUs (AMD EPYC).", "r²SCAN+rVV10 dielectric response of the bulk crystal in our DFT code (10 atoms): 32 s on 16 vCPUs (AMD EPYC)."]}